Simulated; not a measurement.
{"formula": "Ag2HgGeO4", "space_group": "Fmm2", "property": "electric field gradients and quadrupole couplings", "method": {"name": "r²SCAN", "program": "dft", "known_error": "These runs use's own PAW data, which differ from the ground state's."}, "notes": ["The gradients are for atoms at rest. Vzz is the tensor's principal value of largest size. A coupling is the size of eQVzz/h, for the isotope's tabulated quadrupole moment Q (Stone, IAEA, INDC(NDS)-0833, 2021). A site's number counts its element's sites in the structure's order.", "Spin–orbit coupling is left out, which can move the gradients at and beside Hg. In our tests it moved some heavy elements' by next to nothing, and Bi's in Bi₂Se₃ by over half.", "We haven't compared a gradient at Hg with measurement, so the known error doesn't cover it.", "The remaining notes are on the crystal's structure and ground state.", "r²SCAN puts Cu's and Ag's filled d levels too high, so such a compound's gap is typically 0.8 to 1.5 eV too narrow, and can close."], "caution": "Some of these results are doubtful; see the notes after them.", "structure": {"cell": {"a": 6.661, "b": 6.844, "c": 10.677}, "sites": [["Ag", "8b", 0.25, 0.25, 0], ["Hg", "4a", 0, 0, 0.2181], ["Ge", "4a", 0, 0, 0.7631], ["O", "8c", 0, 0.201, 0.658], ["O", "8d", 0.2179, 0, 0.8548]], "relaxed_in": "r²SCAN", "starting_structure": "a calculated one from the Alexandria database"}, "values": {"sites": {"Ag": {"Vzz_1e21_V_per_m2": 6.7, "asymmetry": 0.91}, "Hg": {"Vzz_1e21_V_per_m2": -29.7, "asymmetry": 0.51, "Vzz_axis": "along b", "isotope": "201Hg", "quadrupole_coupling_size_MHz": 278, "highest_NQR_line_MHz": 145}, "Ge": {"Vzz_1e21_V_per_m2": 3.86, "asymmetry": 0.94, "isotope": "73Ge", "quadrupole_coupling_size_MHz": 18.3, "highest_NQR_line_MHz": 2.82}, "O1": {"Vzz_1e21_V_per_m2": 9.02, "asymmetry": 0.78, "isotope": "17O", "quadrupole_coupling_size_MHz": 5.58, "highest_NQR_line_MHz": 1.53}, "O2": {"Vzz_1e21_V_per_m2": 7.17, "asymmetry": 0.56, "isotope": "17O", "quadrupole_coupling_size_MHz": 4.44, "highest_NQR_line_MHz": 1.26}}}, "ground_state": {"method": "r²SCAN", "program": "dft", "energy_above_hull_meV_per_atom": 72, "magnetic_order": "none"}, "notes_on_the_results": {"notes": ["At Ag, Ge, O1 and O2, a coarser mesh of k-points may change the gradient by up to a quarter, or by 0.04 × 10²¹ V/m² where it is small.", "Where the asymmetry is near 1, Vzz's sign and axis say little."]}, "run_times": {"this_property": ["r²SCAN single point with electric field gradients (8 atoms, 3,888 k-points): 2.9 min on 4 vCPUs (Intel Xeon).", "r²SCAN single point with electric field gradients on a coarser k-mesh as a check (8 atoms, 1,568 k-points): 65 s on 4 vCPUs (Intel Xeon).", "Together these used 16 vCPU-minutes."]}}